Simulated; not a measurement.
{"formula": "HfZrTiNi4As4", "space_group": "Pm", "property": "band gap", "method": {"name": "HSE06, without phonons or spin–orbit coupling, but for the values that name the coupling", "program": "dft", "known_error": "In our tests HSE06 closed several narrow gaps, of up to 0.3 eV, and an optical one of 0.75 eV. A zero can also be false where the real crystal has a lower symmetry."}, "structure": {"cell": {"a": 6.328, "b": 3.777, "c": 7.139, "beta": 90.34}, "sites": [["Hf", "1a", 0, 0, 0], ["Zr", "1b", 0.462, 0.5, 0.5096], ["Ti", "1a", 0.5118, 0, 0.1334], ["Ni", "1a", 0.1264, 0, 0.3735], ["Ni", "1a", 0.6, 0, 0.7649], ["Ni", "1b", 0.3415, 0.5, 0.8809], ["Ni", "1b", 0.8374, 0.5, 0.2603], ["As", "1a", 0.216, 0, 0.6943], ["As", "1a", 0.7574, 0, 0.4444], ["As", "1b", 0.2244, 0.5, 0.1939], ["As", "1b", 0.7154, 0.5, 0.9315]], "relaxed_in": "r²SCAN", "starting_structure": "a calculated one from the Open Quantum Materials Database"}, "values": {"band_gap_eV": 0.0, "band_gap_with_spin_orbit_eV": 0.0}, "ground_state": {"method": "r²SCAN", "program": "dft", "energy_above_hull_meV_per_atom": 27, "band_gap_eV": 0.0, "band_gap_with_spin_orbit_eV": 0.0, "magnetic_order": "none"}, "notes_on_the_results": {"notes": ["The valence and conduction bands overlap, by at least 0.51 eV.", "When HSE06 is made self-consistent with spin–orbit coupling, any gap is still under 0.05 eV."]}, "run_times": {"this_property": ["HSE06 single point with band energies (11 atoms, 105 k-points, bands at 16 k-points): 84 s on 16 vCPUs (AMD EPYC).", "HSE06+SOC single point with band energies (11 atoms, 105 k-points, bands at 4 k-points): 5.0 min on 32 vCPUs (AMD EPYC).", "Together these used 3.1 vCPU-hours."]}}